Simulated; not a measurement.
{"formula": "LiMo2O5(AsO4)", "space_group": "Pmmn", "property": "effective masses", "method": {"name": "r²SCAN without spin–orbit coupling or phonons, as the bare bands' conductivity masses, averaged over each edge's carriers at 300 K", "program": "The DFT code and BoltzTraP2 26.3.1", "known_error": "We have no test on bands as narrow as its holes', whose masses depend strongly on the functional, and whose real carriers often hop as small polarons, while in our tests the electrons' masses of 12 semiconductors were 8% off HSE06's."}, "notes": ["A carrier's mass is the harmonic mean over directions.", "The distance to the next band is the least at one k-point, among the states within 0.1 eV of the edge.", "Coordinates of k are in the reciprocal axes of the conventional cell.", "The remaining notes are on the crystal's structure and ground state.", "In a wide-gap oxide of Ti, V, Nb, Ta, Mo or W, the gap in r²SCAN is typically 0 to 15% below the measured edge of absorption, by our tests."], "structure": {"origin_choice": 2, "cell": {"a": 5.462, "b": 7.585, "c": 8.892}, "sites": [["Li", "2a", 0.25, 0.25, 0.1082], ["Mo", "4e", 0.25, 0.0398, 0.7617], ["As", "2b", 0.25, 0.75, 0.4566], ["O", "2a", 0.25, 0.25, 0.883], ["O", "4e", 0.25, 0.562, 0.5592], ["O", "4f", 0.007, 0.25, 0.6459], ["O", "8g", 0.0055, 0.5683, 0.8348]], "relaxed_in": "r²SCAN", "starting_structure": "a measured one from the Crystallography Open Database"}, "values": {"electron_mass_mₑ": 2.1, "electron_masses_by_direction_mₑ": {"along b": 1.1, "along a": 1.9, "along c": 29}, "electron_density_of_states_mass_mₑ": 4.4, "effective_density_of_conduction_states_at_300_K_per_cm3": 2.3e+20, "conduction_bottom_at": "near k = (0, 0.43, 0.48)", "distance_to_the_next_conduction_band_eV": 0.0, "hole_mass_mₑ": 3.4, "hole_masses_by_direction_mₑ": {"along a": 1.4, "along b": 7.0, "along c": 34}, "hole_density_of_states_mass_mₑ": 7.8, "effective_density_of_valence_states_at_300_K_per_cm3": 5.5e+20, "valence_top_at": "Γ", "distance_to_the_next_valence_band_eV": 0.0}, "ground_state": {"method": "r²SCAN", "program": "dft", "energy_above_hull_meV_per_atom": 19, "magnetic_order": "none"}, "notes_on_the_results": {"notes": ["The valence band comes within 0.02 eV of its top at a point near k = (0, 0.43, 0.48) too."]}, "run_times": {"this_property": ["r²SCAN single point with band energies, 6 runs (26 atoms, 24 k-points): from 8 s (bands at 36 k-points) to 41 s (bands at 320 k-points) on 16 vCPUs (AMD EPYC), summing to 2.4 min.", "r²SCAN single point with band energies (26 atoms, 24 k-points, bands at 2 k-points): 12 s on 4 vCPUs (AMD EPYC).", "BoltzTraP2, band interpolation and Boltzmann transport (26 atoms, 10 bands, 509 irreducible k-points): 13 s on 4 vCPUs (Intel Xeon).", "Together these used 41 vCPU-minutes."]}}